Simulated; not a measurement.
{"formula": "CsCeSnS4", "space_group": "P2_1/m", "property": "orbital make-up of the electronic states", "method": {"name": "r²SCAN+rVV10, with Löwdin's projections of the states", "program": "our DFT code", "known_error": "In our tests on 61 crystals, our DFT code and VASP agreed within 0.05 eV on a centre and 1 point on a share nine times in ten, but another choice of orbitals often changes a share by 10 to 60% of itself, and typically moves a centre by 0.1 eV, or by 0.3 for an early metal's d and 0.7 for a metal's p."}, "notes": ["Our DFT code projects the states on free atoms' orbitals, made orthogonal by Löwdin's method, and our own script averages over energy, so counts and shares are approximate.", "A shell's centre is the mean energy of the middle 80% of its filled states, over all its element's atoms, and its marks are the means around their 10% and 90% points. Its count includes its share of the bonds, so a formally empty shell has one too.", "Energies are from the valence-band top, and states are counted down to −12 eV, or −17 for Cs 5p, Ce 5d, Sn 5s, Sn 5p and S 3p. A shell may have gaps between its marks, so its centre is a mean and needn't be a level. Weight in a distant band can pull a mark far out, and the centre too.", "The shares of the highest filled and the lowest empty state are means over any states that are degenerate with them. Those within 0.3 eV can differ, since a flatter band nearby can outweigh that state.", "The rest of the states lies in shells that aren't named, such as most elements' outer s, or in no orbital, as between the atoms. Most metals' empty p shells aren't projected on, so their neighbours' counts and shares take in part of that weight.", "The empty d shell of Cs isn't projected on, so the other atoms' shares take in part of that weight.", "The d shell of Ce is wide enough to take in part of the neighbours' states, so its weight in the filled states can be too high.", "These states are calculated without spin–orbit coupling, which would split Ce 4f, Cs 5p and Sn 5p.", "The remaining notes are on the crystal's structure and ground state.", "r²SCAN leaves the 4f electron of trivalent Ce at the Fermi level, which can make an insulator a metal. A partly filled 4f shell has several states in r²SCAN, and a calculation can end in one that is up to 0.1 eV per atom above the lowest.", "r²SCAN+rVV10 can choose the wrong magnetic order, or give one to a crystal that really has none."], "caution": "The crystal's structure or ground state is in some doubt; see the notes after the results.", "structure": {"cell": {"a": 6.83, "b": 6.879, "c": 9.438, "beta": 108.36}, "sites": [["Cs", "2e", 0.246, 0.25, 0.4418], ["Ce", "2e", 0.2712, 0.25, 0.9457], ["Sn", "2e", 0.7236, 0.25, 0.8302], ["S", "2e", 0.9267, 0.25, 0.669], ["S", "2e", 0.9471, 0.25, 0.0812], ["S", "4f", 0.4838, 0.5134, 0.7983]], "relaxed_in": "r²SCAN+rVV10", "starting_structure": "a calculated one from the Alexandria database"}, "values": {"filled_shells": {"Cs 5p": {"electrons_per_atom": 6.0, "centre_eV": -8.76, "lower_mark_eV": -8.9, "upper_mark_eV": -8.5}, "Ce 5d": {"electrons_per_atom": 1.6, "centre_eV": null, "lower_mark_eV": null, "upper_mark_eV": -2.2}, "Ce 4f": {"electrons_per_atom": 1.2, "centre_eV": -0.26, "lower_mark_eV": -2.3, "upper_mark_eV": 0.0}, "Sn 5s": {"electrons_per_atom": 1.1, "centre_eV": -9.36, "lower_mark_eV": -14.0, "upper_mark_eV": -7.1}, "Sn 5p": {"electrons_per_atom": 2.0, "centre_eV": null, "lower_mark_eV": null, "upper_mark_eV": -3.6}, "S 3p": {"electrons_per_atom": 4.7, "centre_eV": -2.89, "lower_mark_eV": -5.1, "upper_mark_eV": -1.8}}, "shares_within_0.3_eV_of_the_valence_band_top_percent": {"Ce 4f": 97, "S 3p": 2}, "shares_within_0.3_eV_of_the_conduction_band_bottom_percent": {"Ce 4f": 95, "S 3p": 2, "Ce 5d": 1, "the rest": 1}, "shares_of_the_highest_filled_state_percent": {"Ce 4f": 97, "S 3p": 2}, "shares_of_the_lowest_empty_state_percent": {"Ce 4f": 96, "S 3p": 1, "Sn 5p": 1, "Ce 5d": 1, "the rest": 1}}, "ground_state": {"method": "r²SCAN+rVV10", "program": "our DFT code", "energy_above_hull_meV_per_atom": 20, "magnetic_order": "antiferromagnetic"}, "notes_on_the_results": {"notes": ["Part of Ce 5d lies far down, among the s bands, which pull its lower mark down to −12.7 eV, and can pull its centre too, which comes out at −4.29 eV, so neither is given as a value.", "Part of Sn 5p lies far down, among the s bands, which pull its lower mark down to −12.9 eV, and can pull its centre too, which comes out at −6.62 eV, so neither is given as a value.", "The highest energy at which Cs 5p holds most of the states is −8.58 eV, and the next band begins 1.05 eV above that.", "The remaining notes are on the crystal's structure and ground state.", "Beside the open 4f shell of trivalent Ce, the gap in r²SCAN+rVV10 usually opens at the 4f levels, and one of this size was typically a third of HSE06's in our tests."]}, "run_times": {"this_property": ["Our DFT code, r²SCAN+rVV10 single point with density of states (28 atoms, 60 k-points, 252-point k-mesh for the density of states, spin-polarised): 42 min on 16 vCPUs (Intel Xeon)."]}}